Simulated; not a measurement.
{"film": "amorphous In–Ga–Zn oxide (In:Ga:Zn = 10:1:1)", "defect": "an oxygen vacancy", "method": "Plane-wave PAW DFT in VASP 6.6.1, with the potentials In_d, Ga_d_GW, Zn, O and H, at 450 eV, in a periodic amorphous cell of about 72 metal atoms, made self-consistent at the one k-point (¼, ¼, ¼). Each run begins with a rough one in PBEsol, which in a charged cell gives a BRMIX warning, as it starts from neutral atoms. Every run is a single point at a structure that r²SCAN relaxed in our DFT code, in a cell that a learned potential had quenched. A defect's structure is a minimum from a search about one site. It needn't be the lowest there, nor its charge the stable one. The cell has one defect for about 100 O, and a uniform background cancels any charge. Its O are matched to the perfect film's by the least movement, which also names any vacant site, and a distance from the defect is from the nearest of that site and its H. r²SCAN and LAK are meta-GGAs, and HSE06 is a screened hybrid. A shift is a core electron's binding energy, as XPS sees it, less its element's mean in the perfect cell. An initial-state shift has no hole, and is that of the depth of r²SCAN's 1s level, for the metals too. A shift with the hole comes from the cost in total energy of taking an electron from one atom's O 1s, In 3d, Ga 2p or Zn 2p shell and out of the cell, while the valence electrons relax, without spin, and the atoms and the other core electrons are held. That cost less the 1s level's depth is set against its mean over eight O, or two atoms of that metal, drawn at random from the perfect cell, and the difference is added to the initial-state shift. A defect's cell is aligned with the perfect one on the levels of the half of the atoms that lie furthest from the defect. The atoms described are any hydroxyl's O, the nearest metal to any H on metal and, where electrons are trapped, the nearby metal or pair of metals whose spheres gain most s electrons in r²SCAN. Beside an H, those must also match the metals that hold the electrons in our DFT code. If that leaves no O or no metal, the most changed one is added, which is that within 4 Å whose 1s level the defect moves most, up or down. In, Ga and Zn count as bonded to O within 2.65, 2.35 and 2.5 Å, and to H within 2.45, 2.2 and 2.25, and H to O within 1.3.", "film's_making": "The film is modelled by 7 cubic, periodic and stoichiometric cells of 177 atoms, with no surface and no hydrogen of their own. A learned potential cooled each from a melt, at 30 K/ps from 1,900 to 700 K, at no pressure. Most compositions were cooled more slowly, but those like this one then tend to crystallise. 1 more of this film's cells was dropped for beginning to crystallise. r²SCAN relaxed the cells to zero pressure, though a cube keeps a shear stress of about 1 GPa, and aged them: it put a vacancy (neutral, and +2) or a proton at each O, or a hydride beside each metal atom, relaxed, undid that and relaxed again, and kept any form that was over 0.04 eV lower with no O–O or metal–metal bond. A wider search can still find lower ones. A sputtered or ALD film isn't made so, and its structure may differ.", "known_errors": "An initial-state shift can have the wrong sign beside a defect: in our first 450 or so defects, r²SCAN's hole added 0.4 to 1.0 eV at a hydroxyl, and took 0.3 to 1.0 eV from a metal with trapped electrons, 0.2 ± 0.1 from a hydride's metal and 0.1 ± 0.2 from an O beside a vacancy. Beside a charged defect that was alone, with no free carriers, the shifts would be roughly 0.2 eV higher for each positive charge and lower for each negative one, which can be 100% of them, and that isn't added. The few drawn atoms leave the zero of the shifts with a hole unsure by about 0.04 eV, or 8% of a shift of 0.5 eV. In five defects' cells, a cutoff of 600 eV or four k-points moved r²SCAN's shifts by at most 0.01 eV, or 2% of their mean size. Between gases, such shifts were within about 5% of those of PySCF with all electrons, though each metal had only two or three gases. No larger cell was tried, and no second code has repeated a film.", "lab_check": "Against hydroxyls' measured O 1s shifts in eight crystalline hydroxides and oxyhydroxides, r²SCAN's were 14% (0.16 eV) off on average, mostly too small, which passes our bar of 25%. LAK's and HSE06's were 12% off. In amorphous InGaZnO₄, ZnGa₂O₄ and ZnAl₂O₄, seven separations of O 1s from a metal's line, less the same in that metal's own oxide, were 92% (0.23 eV) off in r²SCAN, which misses that bar, though the sources themselves scatter by 0.1 to 0.3 eV. The shifts of metal–metal bonds in GaSe and InSe had the right sign and were 33% too small, but are too few for a test. No shift at a vacancy or a hydride was checked.", "series": "XPS shifts: oxygen vacancies in amorphous In–Ga–Zn oxide (In:Ga:Zn = 10:1:1)", "cell": {"name": "cell 6, site 125", "atoms_with_no_defect": "In60 Ga6 Zn6 O105", "side_Å": 13.31, "film's_density_g/cm³": 6.57}, "charge": "0", "metals_about_the_vacant_site_in_the_perfect_film": "In4", "atoms_within_4_Å_of_the_defect_or_described_below,_by_their_numbers_in_this_cell,_xyz_in_Å": "the vacant site: 0.00 0.00 0.00; In 6: -1.33 0.04 -0.29; In 52: 1.18 1.14 1.34; In 22: 0.36 -1.99 0.96; O 95: 2.24 0.92 -0.54; In 41: 1.60 -0.61 -1.82; O 100: -0.13 0.05 -2.74; O 152: 0.97 -0.69 2.47; O 160: -2.16 0.27 1.78; O 135: -1.94 1.96 -0.80; O 161: 1.49 -2.40 -0.80; O 77: -1.72 -2.40 1.10; O 175: -2.59 -1.19 -1.43; O 126: 1.00 3.17 0.55; O 115: 0.49 1.92 3.19; In 10: -1.09 0.56 3.55; In 24: -0.94 3.73 -0.20; In 48: 2.13 2.99 -1.33", "about_this_form": ["In r²SCAN this form's highest filled level lies over the conduction edge or within 0.3 eV of it, so in a larger cell the band may take its electrons."], "atoms": [{"line": "O 1s of atom 135", "is": "the most changed O within 4 Å", "neighbours_(and_how_many_O_each_metal_has)": "In at 2.08 Å (3 O), In at 2.12 Å (5 O), In at 2.26 Å (5 O), In at 2.52 Å (6 O)", "from_the_defect_Å": 2.87, "in_the_perfect_film": "Ga at 1.99 Å (5 O), In at 2.10 Å (5 O), In at 2.16 Å (5 O), In at 2.48 Å (6 O)", "moved_from_there_Å": 0.38, "initial-state_shift_in_r²SCAN_eV": -0.16, "of_which_the_change_from_the_perfect_film_eV": -0.41, "shift_with_the_hole_eV": {"r²SCAN": -0.38, "LAK": -0.4, "HSE06": -0.42}}, {"line": "In 3d of atom 6", "is": "a metal with a share of the trapped electrons", "neighbours": "O at 2.08, 2.09 and 2.24 Å; nearest metal In at 2.92 Å", "from_the_defect_Å": 1.36, "in_the_perfect_film": "O at 2.03, 2.10, 2.10, 2.16 and 2.22 Å; nearest metal In at 2.96 Å", "moved_from_there_Å": 0.76, "s_electrons_gained_in_r²SCAN": 0.14, "initial-state_shift_in_r²SCAN_eV": 0.37, "of_which_the_change_from_the_perfect_film_eV": 0.42, "shift_with_the_hole_eV": {"r²SCAN": -0.3, "LAK": -0.33, "HSE06": -0.35}}], "other_atoms_within_4_Å": {"columns": "the atom (and its neighbours), its distance from the defect in Å, its initial-state shift in r²SCAN, and the change in that from the perfect film, in eV", "rows": ["In 52 (5 O, was 6 O) 2.12 0.42 0.23", "In 22 (4 O, was 5 O) 2.24 0.18 0.20", "O 95 (In4) 2.48 0.53 0.29", "In 41 (4 O, was 5 O) 2.50 0.45 0.36", "O 100 (In2Zn, was In3Zn) 2.74 0.26 0.16", "O 152 (In4) 2.74 0.10 -0.13", "O 160 (In4) 2.81 0.23 -0.07", "O 161 (In3Zn) 2.93 0.70 0.26", "O 77 (In4) 3.15 -0.10 -0.15", "O 175 (In4) 3.19 0.03 -0.01", "O 126 (In4) 3.37 0.57 0.07", "O 115 (In3Ga) 3.76 0.47 0.02", "In 10 (6 O, was 5 O) 3.76 0.27 -0.09", "In 24 (5 O) 3.86 0.01 -0.16", "In 48 (6 O) 3.90 -0.01 0.07"]}, "initial-state_shifts_in_r²SCAN_of_the_cell's_104_O": {"mean_change_from_the_perfect_film_of_the_10_within_4_Å_eV": 0.0, "greatest_eV": {"here": 1.02, "at_the_same_sites_in_the_perfect_film": 0.9}, "number_over_+0.8_eV": {"here": 1, "at_the_same_sites_in_the_perfect_film": 1}}, "mean_seconds_for_one_hole_on_16_vCPUs,_with_the_last_two_starting_from_r²SCAN's_orbitals": {"the start in PBEsol": 275, "r²SCAN": 511, "LAK": 621, "HSE06": 3026}, "run_times": ["r²SCAN ground state, with core levels and field gradients, in VASP, 2 runs (176 to 177 atoms): 782 to 793 s each on 16 vCPUs (AMD EPYC).", "single points with a core hole in r²SCAN, then LAK, then HSE06, in VASP, 2 runs (176 atoms): 3,438 to 5,431 s each on 16 vCPUs (AMD EPYC, Intel Xeon).", "LAK ground state, with core levels and field gradients, in VASP (176 atoms): 932 s on 16 vCPUs (AMD EPYC).", "HSE06 ground state, with core levels and field gradients, in VASP (176 atoms): 3,508 s on 16 vCPUs (AMD EPYC)."]}